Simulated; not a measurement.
{"formula": "NaS2", "space_group": "I-42d", "property": "orbital make-up of the electronic states", "method": {"name": "r²SCAN, with Löwdin's projections of the states", "program": "our DFT code", "known_error": "In our tests on 61 crystals, our DFT code and VASP agreed within 0.05 eV on a centre and 1 point on a share nine times in ten, but another choice of orbitals often changes a share by 10 to 60% of itself, and typically moves a centre by 0.1 eV, or by 0.3 for an early metal's d and 0.7 for a metal's p."}, "notes": ["Our DFT code projects the states on free atoms' orbitals, made orthogonal by Löwdin's method, and our own script averages over energy, so counts and shares are approximate.", "A shell's centre is the mean energy of the middle 80% of its filled states, over all its element's atoms, and its marks are the means around their 10% and 90% points. Its count includes its share of the bonds, so a formally empty shell has one too.", "Energies are from the valence-band top, and states are counted down to −17 eV. A shell may have gaps between its marks, so its centre is a mean and needn't be a level. Weight in a distant band can pull a mark far out, and the centre too.", "The shares of the highest filled and the lowest empty state are means over any states that are degenerate with them. Those within 0.3 eV can differ, since a flatter band nearby can outweigh that state.", "The rest of the states lies in shells that aren't named, such as most elements' outer s, or in no orbital, as between the atoms. Most metals' empty p shells aren't projected on, so their neighbours' counts and shares take in part of that weight.", "The remaining notes are on the crystal's structure and ground state.", "The gap in r²SCAN is typically 20 to 30% too narrow, by our tests."], "structure": {"cell": {"a": 9.622, "c": 11.714}, "sites": [["Na", "8c", 0, 0, 0.1747], ["Na", "8d", 0.2708, 0.25, 0.125], ["S", "16e", 0.0325, 0.2531, 0.2968], ["S", "16e", 0.1171, 0.6468, 0.6483]], "relaxed_in": "r²SCAN", "starting_structure": "a measured one from the Crystallography Open Database"}, "values": {"filled_shells": {"S 3p": {"electrons_per_atom": 4.5, "centre_eV": -2.86, "lower_mark_eV": -7.6, "upper_mark_eV": -0.3}}, "shares_within_0.3_eV_of_the_valence_band_top_percent": {"S 3p": 96, "the rest": 4}, "shares_within_0.3_eV_of_the_conduction_band_bottom_percent": {"S 3p": 77, "the rest": 23}, "shares_of_the_highest_filled_state_percent": {"S 3p": 96, "the rest": 4}, "shares_of_the_lowest_empty_state_percent": {"S 3p": 76, "the rest": 24}}, "ground_state": {"method": "r²SCAN", "program": "our DFT code", "energy_above_hull_meV_per_atom": 0, "magnetic_order": "none"}, "run_times": {"this_property": ["Our DFT code, r²SCAN single point with density of states (24 atoms, 4×4×4 k-mesh, 8×8×8 k-mesh for the density of states): 61 s on 16 vCPUs (AMD EPYC)."]}}